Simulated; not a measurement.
{"material": "amorphous P₅Te₄₉Se₄₆", "nominal_atomic_percent": {"P": 5.0, "Se": 46.0, "Te": 49.0}, "how_its_cells_were_made": "A learned potential (a NEP) cooled 6 melts of about 99 atoms (starting temperature 1200 K) at 0.7 K/ps, under 0.3 GPa, and another, PET-MAD, annealed them. VASP, in r²SCAN+rVV10 without spin, then relaxed each glass's atoms and volume at 0 K. The melts were cooled under a load, which was chosen to bring six trial glasses near their measured densities. So fast a quench leaves more disorder than a real glass has, and the composition may really crystallise or unmix.", "cells": 6, "density": {"method": "The volume that VASP's r²SCAN+rVV10 gave after the learned potential's quench.", "known_error": "It was about 4% under the measured density in 32 chalcogenide glasses and films.", "g_per_cm3": 5.06}, "thermal_conductivity": {"method": "Calculated by the harmonic theory of Allen and Feldman, in r²SCAN+rVV10 without spin, by our plane-wave PAW DFT code. That relaxed each cell's atoms again at its volume, to 0.003 eV/Å, and found its force constants by perturbation theory, at 300 eV and Γ. They were interpolated to 4×4×4 wavevectors, with the long-ranged forces of the Born charges. Those forces are left out in cells 1, 2, 3, 4 and 5, where the filled and empty levels at that k-point, which may be a defect's, lie within 0.5 eV, and the levels there are smeared by 0.05 eV. A mode's diffusivity sums its couplings to the others by the heat flux, and we gave that sum's delta function a Gaussian's standard deviation of 0.28 to 0.31 meV, which is four spacings of the lower half of the modes. The modes have Bose–Einstein statistics, and the structure is frozen at every temperature. Anharmonicity, the long free paths of sound waves, any electrons' heat and a film's interfaces are left out.", "known_error": "It usually reads low, and it failed its check on changes. For about 35 chalcogenide glasses and films at room temperature, it gave a median of about 0.75 of the measured value, and 0.6 to 1.15 for eight in ten. Most bulk selenides read about 0.7, as did Ge₂Sb₂Te₅, the best-measured film, while one laboratory's films and two Te-rich glasses mostly read high. It followed the changes among bulk Ge–Ga–Se glasses, but among like tellurides it did worse than assuming none. Other temperatures are unchecked, and many such glasses soften or crystallise below 600 K.", "numerical_tests": "In tests on about ten chalcogenide cells, another k-point moved the value at 300 K by up to 4%, and the recommended 500 eV by about 1% at most. Leaving out the Born charges' forces lowered it by 2 to 6%. VASP's force constants, with our own sum, gave 7% more in one cell. Twice the atoms moved GeSe₂'s by −1 ± 3%.", "cautions": ["Some of these results are doubtful; see the notes after them."], "at_300_k_w_per_m_k": 0.135, "its_standard_error_over_the_cells": 0.002, "by_cell_at_300_k_w_per_m_k": {"1": 0.135, "2": 0.134, "3": 0.137, "4": 0.127, "5": 0.132, "6": 0.142}, "thermal_diffusivity_at_300_k_mm2_per_s": 0.111, "by_temperature_w_per_m_k": {"100 K": 0.127, "150 K": 0.132, "200 K": 0.133, "250 K": 0.134, "300 K": 0.135, "400 K": 0.135, "500 K": 0.135, "600 K": 0.136}, "notes_on_the_results": {"cautions": ["In cell 3, some interpolated modes away from Γ are imaginary, and are left out."]}}, "minimum_thermal_conductivity": {"method": "Cahill and Pohl's formula, for comparison, with the speeds of sound from Voigt's averages of VASP's r²SCAN+rVV10 elastic constants. For those a learned potential proposed how the ions follow a strain.", "known_error": "It reads high. For about 35 chalcogenides, the value at 300 K was a median 1.3 times the measured one, and 1.1 to 2.1 for eight in ten. Such cells' Young's moduli average about 14% under the measured ones, so the speeds are probably a little low.", "longitudinal_and_transverse_speeds_km_per_s": [2.12, 1.12], "at_300_k_w_per_m_k": 0.23, "at_high_temperature_w_per_m_k": 0.24}, "thermodynamics": {"method": "Our harmonic sums over the same r²SCAN+rVV10 modes of our DFT code, at constant volume.", "known_error": "They weren't checked against measurements. They leave out anharmonicity, expansion, the glass transition and the configurational entropy.", "heat_capacity_j_per_g_k": {"100 K": 0.194, "150 K": 0.218, "200 K": 0.23, "250 K": 0.236, "300 K": 0.239, "400 K": 0.243, "500 K": 0.245, "600 K": 0.246}, "vibrational_entropy_at_300_k_j_per_k_and_mole_of_atoms": 47.4, "zero_point_energy_mev_per_atom": 21.3}, "vibrations": {"method": "Our sums over the same harmonic r²SCAN+rVV10 modes and Allen–Feldman diffusivities of our DFT code, with the cells pooled. A participation ratio is 1 where all atoms share a mode's energy equally.", "known_error": "They weren't checked against measurements. In four cells of various glasses, VASP's wavenumbers agreed within about 5 cm⁻¹ (root mean square). So small a cell describes the lowest band poorly, and overstates a localised mode's participation ratio.", "columns": ["per cent of the modes", "their mean diffusivity in mm²/s", "per cent of the conductivity at 300 K", "their mean participation ratio at Γ", "per cent of the infrared intensity at Γ, by the Born charges of cell 6"], "by_wavenumber_per_cm": {"0 to 50": [24.2, 0.257, 57.8, 0.47, 9.9], "50 to 100": [31.8, 0.116, 34.1, 0.4, 27.8], "100 to 150": [15.0, 0.038, 5.1, 0.16, 23.5], "150 to 200": [14.5, 0.019, 2.4, 0.1, 16.6], "200 to 250": [8.5, 0.007, 0.5, 0.06, 3.0], "250 to 300": [1.4, 0.0, 0.0, 0.02, 0.8], "300 to 350": [0.9, 0.001, 0.0, 0.02, 4.5], "350 to 400": [2.2, 0.003, 0.1, 0.02, 5.1], "400 to 450": [0.8, 0.001, 0.0, 0.01, 7.4], "450 to 500": [0.6, 0.001, 0.0, 0.02, 1.4]}}, "run_times": ["r²SCAN+rVV10 relaxation, perturbation theory and Allen–Feldman sums in our DFT code, 5 runs (97 to 101 atoms): 1,078 to 3,464 s each on 16 vCPUs (AMD EPYC).", "r²SCAN+rVV10 relaxation, perturbation theory with a field and Allen–Feldman sums in our DFT code (101 atoms): 3,118 s on 16 vCPUs (AMD EPYC)."]}